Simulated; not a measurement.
{"formula": "TlPb2TaO6", "space_group": "C2/m", "property": "relaxed structure and formation energy", "method": {"name": "r²SCAN", "program": "dft", "known_error": "On oxides and halides in our tests, it missed measured formation enthalpies by 0.07 eV per atom and volumes by 1% on average. Its competing phases and elements may have used any of our builds. Put on one zero, their energies agreed within 0.13 meV per atom in nine of ten, but about one magnetic run in fifty ended in another state."}, "notes": ["A learned potential took the relaxation's first steps, and DFT finished it. No distortion of lower symmetry was looked for, except any that an order of spins or orbitals brings, so the crystal may be unstable against one.", "The values with spin–orbit coupling rest on a further run, with no atom moved. All the others leave it out. In our tests on four compounds of Pb, formation energies lay 0.12 eV per atom below measured enthalpies on average without the coupling, and 0.03 below with it.", "The hull is built from a list of measured and predicted phases of these elements, in the same method. Most of those were relaxed by a learned potential and then loosely by DFT, which in a few left the potential's cell as it was.", "In our tests the cohesive energies of 22 transition metals missed by 0.4 eV per atom on average, and a compound carries its elements' errors in proportion.", "Without spin–orbit coupling, which lowers free atoms of Tl, Pb, Bi and Po, the cohesive energy is too high.", "A label such as O1 counts that element's sites, in the structure's order.", "The formation energy is relative to hcp Tl, fcc Pb, bcc Ta and O₂ molecules.", "Our list of phases has no other structure of this formula, so none was compared.", "The gap in r²SCAN is typically 20 to 30% too narrow, by our tests."], "structure": {"cell": {"a": 9.976, "b": 5.839, "c": 6.003, "beta": 125.26}, "sites": [["Tl", "2a", 0, 0, 0], ["Pb", "4i", 0.2461, 0, 0.7202], ["Ta", "2d", 0, 0.5, 0.5], ["O", "4i", 0.2677, 0, 0.1848], ["O", "8j", 0.0552, 0.2596, 0.3269]], "relaxed_in": "r²SCAN", "before_relaxation": {"source": "a calculated one, made by putting other elements into a structure from the Materials Project or the Crystallography Open Database and relaxing it with the learned potential PET-OMat", "space_group": "C2/m", "cell": {"a": 10.075, "b": 5.91, "c": 6.035, "beta": 124.89}, "sites": [["Tl", "2a", 0, 0, 0], ["Pb", "4i", 0.2457, 0, 0.7203], ["Ta", "2d", 0, 0.5, 0.5], ["O", "4i", 0.2697, 0, 0.1829], ["O", "8j", 0.0566, 0.2606, 0.3281]]}}, "values": {"formation_energy_eV_per_atom": -1.776, "energy_above_hull_meV_per_atom": 65, "cohesive_energy_eV_per_atom": 5.05, "band_gap_eV": 1.75, "gap_is_direct": false, "least_direct_gap_eV": 1.95, "density_g_per_cm3": 10.42, "volume_Å3_per_atom": 14.28, "magnetic_order": "none", "formation_energy_with_spin_orbit_eV_per_atom": -1.698, "band_gap_with_spin_orbit_eV": 1.7, "least_direct_gap_with_spin_orbit_eV": 1.9, "dimensions_of_bonding": 3, "is_polar": false, "nearest_neighbours_Å": {"Ta–O": 1.97, "Tl–O": 2.22, "Pb–O": 2.51}, "neighbours": {"Tl": "6 O (2 at 2.22 and 4 at 2.28 Å) [TlO₆ octahedron, angles 83 to 97°]", "Pb": "7 O (5 at 2.51 to 2.67 and 2 at 2.99 Å) [2 more O at 3.23 Å]", "Ta": "6 O (2 at 1.97 and 4 at 2.00 Å) [TaO₆ octahedron]", "O1": "1 Ta at 1.97 Å, 1 Tl at 2.22 Å (Ta–O–Tl 152°) and 3 Pb (1 at 2.67 and 2 at 2.99 Å)", "O2": "1 Ta at 2.00 Å, 1 Tl at 2.28 Å and 2 Pb at 2.51 and 2.57 Å"}, "shortest_distances_of_other_pairs_Å": {"Pb–Ta": 3.47, "Tl–Pb": 3.53, "Pb–Pb": 3.97}, "lowest_mixture_of_other_formulas": [{"formula": "Pb14Ta10O39", "space_group": "Amm2", "share_of_atoms": 0.63, "formation_energy_eV_per_atom": -2.374, "structure_is_by_analogy": true}, {"formula": "Tl2O3", "space_group": "Ia-3", "share_of_atoms": 0.25, "formation_energy_eV_per_atom": -0.783, "structure_is_from": "the Materials Project"}, {"formula": "PbO", "space_group": "P4/nmm", "share_of_atoms": 0.12, "formation_energy_eV_per_atom": -1.248, "structure_is_from": "the Materials Project"}], "energy_above_that_mixture_meV_per_atom": 65}, "notes_on_the_results": {"notes": ["Through its 6 O, Tl shares edges with 6 Pb, and corners with 2 Pb and 6 Ta. Through its 7 O, Pb shares edges with 3 Tl, 4 Pb and 3 Ta, and corners with 1 Tl, 2 Pb and 1 Ta. Through its 6 O, Ta shares edges with 6 Pb, and corners with 6 Tl and 2 Pb.", "No moments survive from a start with parallel spins.", "The band gap is indirect, from the zone-boundary point k = (0.5, 0.5, 0) to the zone-boundary point k = (1, 0, 0). The least direct gap lies at the zone-boundary point k = (1, 0, 0). Here k is in the reciprocal axes of the conventional cell."]}, "run_times": {"relaxation_and_ground_state": ["The learned potential PET-MAD, first guess at the structure, which DFT may not use (10 atoms): 14 s on 4 vCPUs (Intel Xeon).", "r²SCAN single point, 3 runs (10 atoms): from 5 s (48 k-points) to 8 s (288 k-points) on 4 vCPUs, summing to 20 s.", "r²SCAN relaxation (10 atoms, 4×4×4 k-mesh, 6 steps): 8 s on 4 vCPUs (AMD EPYC 9R45).", "r²SCAN single point with band energies, 2 runs (10 atoms, 4×4×4 k-mesh): 6 s (bands at 46 k-points) and 19 s (bands at 134 k-points) on 4 vCPUs (AMD EPYC).", "r²SCAN+SOC single point with band energies (10 atoms, 48 k-points, bands at 10 k-points): 10 s on 4 vCPUs (Intel Xeon 6975P-C).", "Together these used 5.1 vCPU-minutes."]}}